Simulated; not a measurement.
{"formula": "Na2Cu2TiSe4", "space_group": "C2/m", "property": "plasma frequency and Fermi velocity", "method": {"name": "r²SCAN", "program": "The DFT code and BoltzTraP2 26.3.1", "known_error": "In our tests on 28 metals, its plasma frequencies missed the measured ones by 13% in the median and were mostly too high, most of all in the magnets Fe and FeSn, at 1.7 and 2.6 times the measured."}, "notes": ["BoltzTraP2 interpolated the bands from 947 irreducible k-points. The sums over the Fermi surface are at 300 K, without spin–orbit coupling. The plasma frequency is Drude's, unscreened. All electrons are taken to have one mean free path λ, which isn't calculated. Correlations that make electrons heavier are left out.", "These are the figures of the magnetic order that is given, and can change much with that order."], "caution": "Some of these results are doubtful; see the notes after them.", "values": {"plasma_frequency_eV": 1.11, "rms_fermi_velocity_1e5_m_per_s": 3.04, "resistivity_times_mean_free_path_1e-16_ohm_m2": 125, "lowest_plasma_frequency_eV": 0.41, "highest_plasma_frequency_eV": 1.67, "resistivity_times_mean_free_path_along_best_axis_1e-16_ohm_m2": 59.8, "resistivity_times_mean_free_path_along_worst_axis_1e-16_ohm_m2": 701, "spin_polarisation_of_current_percent": -4}, "structure": {"cell": {"a": 14.107, "b": 3.771, "c": 7.279, "beta": 112.09}, "sites": [["Na", "4i", 0.1349, 0, 0.5662], ["Cu", "4i", 0.3163, 0, 0.015], ["Ti", "2a", 0, 0, 0], ["Se", "4i", 0.1991, 0, 0.2036], ["Se", "4i", 0.49, 0, 0.2418]], "relaxed_in": "r²SCAN", "starting_structure": "a calculated one, made by putting other elements into a structure from the Materials Project or the Crystallography Open Database and relaxing it with the learned potential PET-OMat"}, "ground_state": {"method": "r²SCAN", "program": "dft", "energy_above_hull_meV_per_atom": 42, "magnetic_order": "ferromagnetic", "kind_of_order_is_decided_in_this_method": false}, "notes_on_the_results": {"notes": ["The plasma frequency is 1.67 eV along b, 0.87 at 6° from a and 0.41 at 6° from the normal to the ab plane, with a root mean square of 1.11.", "The resistivity times λ is 59.8 × 10⁻¹⁶ Ω m² along b, 173 at 6° from a and 701 at 6° from the normal to the ab plane, with a harmonic mean of 125.", "The mean plasma frequency is 0.77 eV for the majority spin and 0.81 eV for the minority spin, which add in squares. In these sums the two spins have 0.06 and 0.04 states per eV and atom, with root-mean-square velocities of 2.66 and 3.59 × 10⁵ m/s. With one relaxation time, the current's spin polarisation is 4%, in favour of the minority spin.", "In this method it has few carriers, whose number rests on a slight overlap of the bands, so these figures are only rough.", "The remaining notes are on the crystal's structure and ground state.", "The crystal lies 42 meV per atom above another structure of this formula, one from our own calculations in space group Pm.", "The magnetic order is undecided, since the lowest states are too close to rank with confidence. DFT often gives a metal weak moments that the real one lacks, so this one's may not be real."]}, "run_times": {"this_property": ["r²SCAN single point with band energies, 6 runs (9 atoms, 648 k-points, spin-polarised): from 39 s (bands at 121 k-points) to 61 s (bands at 473 k-points) on 16 vCPUs (Intel Xeon), summing to 5.0 min.", "BoltzTraP2, band interpolation and Boltzmann transport, 3 runs (9 atoms, 7 bands): from 3 s (121 irreducible k-points) to 6 s (947 irreducible k-points) on 4 vCPUs (AMD EPYC), summing to 12 s.", "Together these used 81 vCPU-minutes."]}}